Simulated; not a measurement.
{"formula": "La3Ni4As4", "space_group": "Immm", "property": "Bader charges", "method": {"name": "r²SCAN, with Bader's analysis of the density", "program": "our DFT code", "known_error": "In our tests on over 100 crystals, our DFT code's and VASP's mean charges of an element differed by 0.01 e in the median, and by about 0.3 e at most, in perchlorates, where our DFT code's match a calculation with all the electrons."}, "notes": ["Sites are numbered by element in the order of the structure's list, and are given only where an element's atoms differ by 0.05 e or more.", "A Bader charge is not an oxidation state: in a salt it's usually smaller, and in an alloy it also counts how the atoms share the space.", "Our own script averages the atoms' charges, and gives any maximum of the density on a bond between two like atoms of a non-metal or metalloid to those atoms.", "Electrons between the atoms, as in an electride, count as an atom's unless the density has a maximum there."], "values": {"mean_charges_e": {"La": 1.53, "Ni": -0.25, "As": -0.9}, "charges_of_unlike_sites_e": {"Ni1": -0.1, "Ni2": -0.4, "As1": -0.97, "As2": -0.82}, "mean_basin_volumes_Å3": {"La": 21.2, "Ni": 14.8, "As": 21.5}}, "structure": {"cell": {"a": 4.143, "b": 4.193, "c": 24.036}, "sites": [["La", "2a", 0, 0, 0], ["La", "4j", 0.5, 0, 0.1533], ["Ni", "4i", 0, 0, 0.2493], ["Ni", "4j", 0.5, 0, 0.4024], ["As", "4i", 0, 0, 0.444], ["As", "4j", 0.5, 0, 0.3024]], "relaxed_in": "r²SCAN", "starting_structure": "a calculated one from the Open Quantum Materials Database"}, "ground_state": {"method": "r²SCAN", "program": "our DFT code", "energy_above_hull_meV_per_atom": 47, "magnetic_order": "none"}, "run_times": {"this_property": ["Our DFT code, r²SCAN single point with Bader charges (11 atoms, 384 k-points): 42 s on 4 vCPUs (AMD EPYC)."]}}